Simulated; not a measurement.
{"formula": "C10H8Cl3N3OS", "space_group": "P-1", "property": "Bader charges", "method": {"name": "r²SCAN+rVV10, with Bader's analysis of the density", "program": "our DFT code", "known_error": "In our tests on over 100 crystals, our DFT code's and VASP's mean charges of an element differed by 0.01 e in the median, and by about 0.3 e at most, in perchlorates, where our DFT code's match a calculation with all the electrons."}, "notes": ["Sites are numbered by element in the order of the structure's list, and are given only where an element's atoms differ by 0.05 e or more.", "A Bader charge is not an oxidation state: in a salt it's usually smaller, and in an alloy it also counts how the atoms share the space.", "Our own script averages the atoms' charges, and gives any maximum of the density on a bond between two like atoms of a non-metal or metalloid to those atoms."], "caution": "The crystal's structure or ground state is in some doubt; see the notes after the results.", "values": {"mean_charges_e": {"C": 0.38, "H": 0.04, "O": -1.12, "N": -1.34, "S": 1.55, "Cl": -0.19}, "charges_of_unlike_sites_e": {"C1": 0.33, "C2": 0.51, "C3": 0.51, "C4": 1.12, "C5": 0.34, "C6": 0.13, "C7": 0.14, "C8": 0.02, "C9": 0.11, "C10": 0.64, "H1": 0.07, "H2": 0.02, "H3": 0.05, "H4": 0.03, "H5": 0.03, "H6": 0.05, "H7": 0.03, "H8": 0.05, "N1": -1.41, "N2": -1.2, "N3": -1.41}, "mean_basin_volumes_Å3": {"C": 8.0, "H": 6.7, "O": 13.7, "N": 14.2, "S": 18.7, "Cl": 27.8}}, "structure": {"cell": {"a": 7.221, "b": 8.501, "c": 9.905, "alpha": 97.64, "beta": 93.18, "gamma": 99.38}, "sites": [["C", "2i", 0.0015, 0.3352, 0.1712], ["C", "2i", 0.0641, 0.7404, 0.9746], ["C", "2i", 0.245, 0.2768, 0.9633], ["C", "2i", 0.2503, 0.3099, 0.3391], ["C", "2i", 0.3203, 0.3545, 0.1066], ["C", "2i", 0.3308, 0.8754, 0.5898], ["C", "2i", 0.345, 0.7861, 0.4645], ["C", "2i", 0.4107, 0.2451, 0.3801], ["C", "2i", 0.48, 0.8572, 0.6843], ["C", "2i", 0.4927, 0.2867, 0.5229], ["H", "2i", 0.0066, 0.4657, 0.1812], ["H", "2i", 0.0828, 0.8726, 0.9837], ["H", "2i", 0.0958, 0.7137, 0.7586], ["H", "2i", 0.1986, 0.7067, 1.0043], ["H", "2i", 0.2355, 0.1457, 0.9542], ["H", "2i", 0.3367, 0.3215, 0.8877], ["H", "2i", 0.332, 0.4861, 0.1146], ["H", "2i", 0.4593, 0.3279, 0.1318], ["O", "2i", 0.0644, 0.3147, 0.9312], ["N", "2i", 0.152, 0.3822, 0.4314], ["N", "2i", 0.188, 0.2977, 0.2044], ["N", "2i", 0.4188, 0.368, 0.6227], ["S", "2i", 0.2201, 0.4201, 0.591], ["Cl", "2i", 0.166, 0.992, 0.628], ["Cl", "2i", 0.2004, 0.7704, 0.3206], ["Cl", "2i", 0.4883, 0.0379, 0.1547]], "relaxed_in": "r²SCAN+rVV10", "starting_structure": "a measured one from the Crystallography Open Database"}, "ground_state": {"method": "r²SCAN+rVV10", "program": "our DFT code", "energy_above_hull_meV_per_atom": 373, "magnetic_order": "none"}, "notes_on_the_results": {"notes": ["The remaining notes are on the crystal's structure and ground state.", "Its volume ends 6% smaller than in the measured structure from which it began. The calculation leaves out thermal and zero-point expansion.", "In our tests on crystals of molecules, so narrow a gap in r²SCAN+rVV10 was typically 25 to 40% narrower than HSE06's, which may itself be too narrow."]}, "run_times": {"this_property": ["Our DFT code, r²SCAN+rVV10 single point with Bader charges (52 atoms, 72 k-points): 45 s on 16 vCPUs (AMD EPYC)."]}}